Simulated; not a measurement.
{"formula": "RbPrHgSe3", "space_group": "Cmcm", "property": "relaxed structure and formation energy", "method": {"name": "r²SCAN+rVV10", "program": "our DFT code"}, "notes": ["A learned potential took the relaxation's first steps, and DFT finished it. No distortion of lower symmetry was looked for, except any that an order of spins or orbitals brings, so the crystal may be unstable against one.", "The values with spin–orbit coupling rest on a further run, with no atom moved. All the others leave it out.", "The hull is built from a list of measured and predicted phases of these elements, in the same method. Most of those were relaxed by a learned potential and then loosely by DFT, which in a few left the potential's cell as it was.", "A label such as Se1 counts that element's sites, in the structure's order.", "Our list of phases has no other structure of this formula, so none was compared.", "Pr is calculated as trivalent, with its 4f electrons held in the core, so their moment and levels are left out. Its PAW file is pslibrary's, regenerated with an added f projector that was set by agreement with VASP.", "Holding 4f in the core leaves false steps in formation energy from one lanthanide to the next. The energy above the hull mostly cancels these steps. A frozen 4f shell overstates the lanthanides' contraction. In our r²SCAN tests against measured cells, insulators' volumes were typically 2% too large with Pr or Nd and 1 to 2% too small with Dy to Tm, against 0.5% too large with Y, La or Lu.", "The gap in r²SCAN+rVV10 is typically 20 to 30% too narrow, by our tests.", "With spin–orbit coupling a gap in r²SCAN+rVV10 is usually too narrow, so it needn't be nearer the real one than the gap without.", "Its values with spin–orbit coupling are our DFT code's without it, plus the changes that VASP finds in r²SCAN, since our DFT code can't add it with our PAW files that hold 4f electrons in the core."], "structure": {"cell": {"a": 4.349, "b": 15.016, "c": 11.315}, "sites": [["Rb", "4c", 0, 0.254, 0.25], ["Pr", "4a", 0, 0, 0], ["Hg", "4c", 0, 0.5436, 0.25], ["Se", "4c", 0, 0.9304, 0.25], ["Se", "8f", 0, 0.3673, 0.5519]], "relaxed_in": "r²SCAN+rVV10", "before_relaxation": {"source": "a calculated one, made by putting other elements into a structure from the Materials Project or the Crystallography Open Database and relaxing it with the learned potential PET-OMat", "space_group": "Cmcm", "cell": {"a": 4.418, "b": 15.679, "c": 11.457}, "sites": [["Rb", "4c", 0, 0.2527, 0.25], ["Pr", "4a", 0, 0, 0], ["Hg", "4c", 0, 0.5399, 0.25], ["Se", "4c", 0, 0.9313, 0.25], ["Se", "8f", 0, 0.3738, 0.5522]]}}, "values": {"formation_energy_eV_per_atom": -1.427, "energy_above_hull_meV_per_atom": 1, "band_gap_eV": 1.61, "gap_is_direct": true, "least_direct_gap_eV": 1.61, "density_g_per_cm3": 5.97, "volume_Å3_per_atom": 30.79, "magnetic_order_without_4f_moments": "none", "formation_energy_with_spin_orbit_eV_per_atom": -1.427, "band_gap_with_spin_orbit_eV": 1.49, "least_direct_gap_with_spin_orbit_eV": 1.49, "dimensions_of_bonding": 3, "is_polar": false, "nearest_neighbours_Å": {"Hg–Se": 2.61, "Pr–Se": 3.01, "Rb–Se": 3.43}, "neighbours": {"Rb": "8 Se (2 at 3.43, 4 at 3.62 and 2 at 3.82 Å)", "Pr": "6 Se (4 at 3.01 and 2 at 3.02 Å) [PrSe₆ octahedron]", "Hg": "4 Se (2 at 2.61 and 2 at 2.76 Å) [HgSe₄ tetrahedron, angles 104 to 118°]", "Se1": "2 Hg at 2.76 Å, 2 Pr at 3.02 Å and 2 Rb at 3.43 Å", "Se2": "1 Hg at 2.61 Å, 2 Pr at 3.01 Å and 3 Rb (2 at 3.62 and 1 at 3.82 Å)"}, "shortest_distances_of_other_pairs_Å": {"Pr–Hg": 3.63, "Rb–Hg": 3.84}, "lowest_mixture_of_other_formulas": [{"formula": "RbPrSe2", "space_group": "R-3m", "share_of_atoms": 0.667, "formation_energy_eV_per_atom": -2.016, "structure_is_from": "the Materials Project"}, {"formula": "HgSe", "space_group": "P3_221", "share_of_atoms": 0.333, "formation_energy_eV_per_atom": -0.254, "structure_is_from": "the Materials Project"}], "energy_above_that_mixture_meV_per_atom": 1}, "notes_on_the_results": {"notes": ["Through its 6 Se, Pr shares edges with 2 Pr and 4 Hg, and corners with 2 Pr (Pr–Se–Pr 139°). Through its 4 Se, Hg shares edges with 4 Pr, and corners with 2 Hg (Hg–Se–Hg 104°). That count leaves out Rb.", "The formation energy is relative to bcc Rb, double hcp Pr, solid Hg and trigonal Se.", "The HgSe in the mixture lies 24 meV per atom below its usual form, which is in space group F-43m (COD 9000047).", "No moments survive from a start with parallel spins.", "The band gap is direct, at Γ.", "In VASP's r²SCAN, the gap with spin–orbit coupling is 1.53 eV, against 1.65 eV without it. Its band edges weren't searched for again with spin–orbit coupling, so its gap with that may be too wide."], "on_the_method": {"known_error": "On compounds with a large volume per atom in our tests, it missed measured formation enthalpies by 0.06 eV per atom and volumes by 1.7% on average. Its competing phases and elements may have used any of our builds. Put on one zero, their energies agreed within 0.13 meV per atom in nine of ten, but about one magnetic run in fifty ended in another state."}}, "run_times": {"relaxation_and_ground_state": ["The learned potential PET-OMat, first guess at the structure, which DFT may not use (12 atoms): 12 s on 4 vCPUs (AMD EPYC).", "Our DFT code, r²SCAN+rVV10 single point, 2 runs (12 atoms): 22 s (24 k-points, spin-polarised) and 35 s (120 k-points) on 4 vCPUs (Intel Xeon).", "Our DFT code, r²SCAN+rVV10 relaxation (12 atoms, 24 k-points, 7 steps): 31 s on 4 vCPUs (Intel Xeon).", "Our DFT code, r²SCAN+rVV10 single point with band energies (12 atoms, 24 k-points, bands at 56 k-points): 10 s on 16 vCPUs (Intel Xeon).", "Our DFT code, r²SCAN+rVV10 single point with band energies (12 atoms, 24 k-points, bands at 4 k-points): 17 s on 4 vCPUs (Intel Xeon)."]}}